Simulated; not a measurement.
{"formula": "C6H10Cu4I4N8S2", "space_group": "P-1", "property": "Bader charges", "method": {"name": "r²SCAN+rVV10, with Bader's analysis of the density", "program": "our DFT code", "known_error": "In our tests on over 100 crystals, our DFT code's and VASP's mean charges of an element differed by 0.01 e in the median, and by about 0.3 e at most, in perchlorates, where our DFT code's match a calculation with all the electrons."}, "notes": ["Sites are numbered by element in the order of the structure's list, and are given only where an element's atoms differ by 0.05 e or more.", "A Bader charge is not an oxidation state: in a salt it's usually smaller, and in an alloy it also counts how the atoms share the space.", "Our own script averages the atoms' charges, and gives any maximum of the density on a bond between two like atoms of a non-metal or metalloid to those atoms.", "The values leave out spin–orbit coupling.", "The remaining notes are on the crystal's structure and ground state.", "r²SCAN binds monovalent Cu in halides too weakly against divalent Cu and the metal, by 0.3 to 0.5 eV for each Cu atom in our tests against measurement. So it makes the real CuCl, CuBr and CuI unstable, and halides with less Cu too stable.", "r²SCAN+rVV10 puts Cu's and Ag's filled d levels too high, so such a compound's gap is typically 0.6 to 1.1 eV too narrow, and can close."], "values": {"mean_charges_e": {"Cu": 0.45, "C": 0.35, "N": -0.45, "H": 0.09, "S": 0.27, "I": -0.43}, "charges_of_unlike_sites_e": {"C1": -0.09, "C2": 0.85, "C3": 0.29, "N1": -0.75, "N2": -0.16, "N3": -0.85, "N4": -0.05}, "mean_basin_volumes_Å3": {"Cu": 14.3, "C": 8.4, "N": 11.5, "H": 5.9, "S": 24.7, "I": 44.2}}, "structure": {"cell": {"a": 7.854, "b": 8.137, "c": 9.02, "alpha": 111.48, "beta": 98.59, "gamma": 107.79}, "sites": [["Cu", "2i", 0.0302, 0.3476, 0.4561], ["Cu", "2i", 0.3758, 0.5871, 0.526], ["C", "2i", 0.0419, 0.9909, 0.076], ["C", "2i", 0.2677, 0.0414, 0.8169], ["C", "2i", 0.4184, 0.6919, 0.0044], ["N", "2i", 0.2149, 0.8605, 0.7051], ["N", "2i", 0.3738, 0.8284, 0.7012], ["N", "2i", 0.456, 0.1147, 0.8769], ["N", "2i", 0.4803, 0.0189, 0.1975], ["H", "2i", 0.1125, 0.129, 0.1857], ["H", "2i", 0.1425, 0.9238, 0.0563], ["H", "2i", 0.2863, 0.6948, 0.9508], ["H", "2i", 0.3935, 0.5997, 0.0681], ["H", "2i", 0.4816, 0.6399, 0.9067], ["S", "2i", 0.1329, 0.1722, 0.8758], ["I", "2i", 0.1046, 0.5512, 0.2808], ["I", "2i", 0.3134, 0.2676, 0.5488]], "relaxed_in": "r²SCAN+rVV10", "starting_structure": "a measured one from the Crystallography Open Database"}, "ground_state": {"method": "r²SCAN+rVV10", "program": "our DFT code", "energy_above_hull_meV_per_atom": 287, "magnetic_order": "none"}, "run_times": {"this_property": ["Our DFT code, r²SCAN+rVV10 single point with Bader charges (34 atoms, 80 k-points): 44 s on 16 vCPUs (AMD EPYC)."]}}